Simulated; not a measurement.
{"formula": "MnCoB", "space_group": "Pnma", "property": "relaxed structure and formation energy", "method": {"name": "r²SCAN", "program": "dft", "known_error": "On magnetic metals in our tests, it missed measured formation enthalpies by 0.08 eV per atom and volumes by 2% on average. Its competing phases and elements may have used one too. Put on one zero, their energies agreed within 0.13 meV per atom in nine of ten, but about one magnetic run in fifty ended in another state."}, "notes": ["A learned potential took the relaxation's first steps, and DFT finished it. No distortion of lower symmetry was looked for, except any that an order of spins or orbitals brings, so the crystal may be unstable against one.", "The hull is built from a list of measured and predicted phases of these elements, in the same method. Most of those were relaxed by a learned potential and then loosely by DFT, which in a few left the potential's cell as it was.", "In our tests the cohesive energies of 22 transition metals missed by 0.4 eV per atom on average, and a compound carries its elements' errors in proportion.", "The states at the Fermi level are averaged over about 0.1 eV.", "r²SCAN puts the magnetic metals Cr, Fe and Co too low in energy beside many of their compounds, so one that has been made can seem unstable, most of all where that element is among its competing phases. In our tests, the formation energies of CoSb, Co₂P, Zr₂Co, HfCo₂, FeGe, FeSi and Cr₃Si lay about 0.1 to 0.2 eV per atom above measured ones, but those of Pt's alloys with Cr or Fe (CrPt₃, FePt, FePt₃ and Fe₃Pt) lay about as far below.", "r²SCAN can give a metal moments that are too large, or that the real one lacks, and can choose the wrong order.", "r²SCAN's large moments on Mn made several metals' volumes over 5% too large in our tests."], "structure": {"cell": {"a": 5.717, "b": 2.965, "c": 6.745}, "sites": [["Mn", "4c", 0.0292, 0.25, 0.1705], ["Co", "4c", 0.1498, 0.25, 0.5609], ["B", "4c", 0.2707, 0.25, 0.8617]], "relaxed_in": "r²SCAN", "before_relaxation": {"source": "a calculated one from the Open Quantum Materials Database", "space_group": "Pnma", "cell": {"a": 5.376, "b": 3.209, "c": 6.392}, "sites": [["Mn", "4c", 0.0281, 0.25, 0.1781], ["Co", "4c", 0.1543, 0.25, 0.561], ["B", "4c", 0.2705, 0.25, 0.8711]]}}, "values": {"formation_energy_eV_per_atom": -0.32, "energy_above_hull_meV_per_atom": 56, "cohesive_energy_eV_per_atom": 5.04, "band_gap_eV": 0.0, "states_at_fermi_level_per_eV_per_atom": 0.48, "unenhanced_sommerfeld_coefficient_mJ_per_K2_per_mol_of_atoms": 1.13, "density_g_per_cm3": 7.24, "volume_Å3_per_atom": 9.53, "magnetic_order": "ferromagnetic", "kind_of_order_is_decided_in_this_method": true, "net_moment_μB_per_formula_unit": 4.53, "dimensions_of_bonding": 3, "is_polar": false, "nearest_neighbours_Å": {"Co–B": 2.05, "Mn–B": 2.27}, "neighbours": {"Mn": "5 B (2 at 2.27, 2 at 2.28 and 1 at 2.50 Å), 6 Co at 2.47 to 2.72 Å and 6 Mn (2 at 2.76, 2 at 2.97 and 2 at 3.05 Å)", "Co": "4 B (2 at 2.05, 1 at 2.14 and 1 at 2.23 Å), 2 Co at 2.41 Å and 6 Mn at 2.47 to 2.72 Å [CoB₄ tetrahedron, angles 93 to 123°]", "B": "4 Co (2 at 2.05, 1 at 2.14 and 1 at 2.23 Å) and 5 Mn (2 at 2.27, 2 at 2.28 and 1 at 2.50 Å)"}, "lowest_mixture_of_other_formulas": [{"formula": "MnB", "space_group": "Pnma", "share_of_atoms": 0.444, "formation_energy_eV_per_atom": -0.468, "structure_is_from": "the Materials Project"}, {"formula": "MnCo2", "space_group": "Cmmm", "share_of_atoms": 0.333, "formation_energy_eV_per_atom": -0.151, "structure_is_from": "our own calculations"}, {"formula": "CoB", "space_group": "Pnma", "share_of_atoms": 0.222, "formation_energy_eV_per_atom": -0.287, "structure_is_from": "the Materials Project"}], "energy_above_that_mixture_meV_per_atom": 2}, "notes_on_the_results": {"notes": ["The formation energy is relative to antiferromagnetic δ-Mn (lower in r²SCAN than its usual form), ferromagnetic fcc Co (lower in r²SCAN than its usual form) and α-rhombohedral B.", "The crystal lies 56 meV per atom above another structure of this formula, one from Alexandria in space group Pmma. That structure has a formation energy of −0.376 eV per atom and 9.3 Å³ per atom, and is listed with 18 atoms in its primitive cell. On its own mesh of k-points, that structure's gap is zero in r²SCAN."]}, "run_times": {"relaxation_and_ground_state": ["The learned potential PET-OMat, first guess at the structure, which DFT may not use (12 atoms): 21 s on 4 vCPUs (AMD EPYC).", "r²SCAN single point, 4 runs (12 atoms, spin-polarised): from 11 s (90 k-points) to 35 s (360 k-points, light settings) on 4 vCPUs (AMD EPYC), summing to 99 s.", "r²SCAN single point, 14 runs (spin-polarised): from 12 s (12 atoms, 400 k-points, light settings) to 31 s (12 atoms, 780 k-points) on 16 vCPUs (AMD EPYC), summing to 4.2 min.", "r²SCAN relaxation, 6 runs (12 atoms, spin-polarised): from 14 s (360 k-points, 2 steps) to 51 s (360 k-points, 8 steps) on 16 vCPUs (AMD EPYC), summing to 2.8 min.", "r²SCAN single point, 7 runs (spin-polarised, light settings): from 37 s (24 atoms, 200 k-points) to 2.6 min (12 atoms, 396 k-points) on 16 vCPUs (AMD EPYC), summing to 9.3 min.", "r²SCAN single point (12 atoms, 360 k-points, spin-polarised, light settings): 1.7 min on 4 vCPUs (AMD EPYC).", "r²SCAN single point with band energies (12 atoms, 720 k-points, bands at 328 k-points, spin-polarised): 32 s on 16 vCPUs (AMD EPYC).", "Together these used 4.7 vCPU-hours."]}}